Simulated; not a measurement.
{"formula": "Mn3(P2O7)2", "space_group": "P1", "property": "refractive index and optical absorption", "method": {"name": "r²SCAN+U by independent particles, moved to HSE06's gap, without excitons, local fields, phonons or spin–orbit coupling", "program": "dft", "known_error": "We have no test on magnets, and in our tests on 54 other crystals with direct gaps over 1.2 eV, it missed the refractive index measured below the gap by 3% on average."}, "notes": ["HSE06 can hold up moments and open a false gap in a compound that is really a metal, as many with one d electron or a mixed valence are.", "The onsets share the error of HSE06's gap. In our tests on 44 magnetic insulators of 3d metals, HSE06 missed the measured gap, mostly an edge of absorption, by 0.7 eV on average, and was usually too wide.", "Coordinates of k are in the reciprocal axes of the conventional cell.", "The remaining notes are on the crystal's structure and ground state.", "In our tests on oxides, the gap in r²SCAN with a U missed measured ones by 0.5 eV on average, and was about as often too wide as too narrow.", "r²SCAN+U can choose the wrong magnetic order, or give one to a crystal that really has none.", "With a U, an order of the d orbitals can distort a crystal far more than it really does."], "caution": "Some of these results are doubtful; see the notes after them.", "structure": {"cell": {"a": 6.952, "b": 8.376, "c": 10.713, "alpha": 73.92, "beta": 80.55, "gamma": 93.67}, "sites": [["Mn", "1a", 0, 0, 0], ["Mn", "1a", 0.0279, 0.9086, 0.4363], ["Mn", "1a", 0.0575, 0.5211, 0.467], ["Mn", "1a", 0.0637, 0.419, 0.9186], ["Mn", "1a", 0.4546, 0.4482, 0.2683], ["Mn", "1a", 0.6235, 0.9776, 0.6415], ["P", "1a", 0.159, 0.6582, 0.1034], ["P", "1a", 0.1788, 0.1947, 0.172], ["P", "1a", 0.2647, 0.189, 0.557], ["P", "1a", 0.2735, 0.6966, 0.6504], ["P", "1a", 0.8049, 0.7195, 0.2595], ["P", "1a", 0.822, 0.2457, 0.3538], ["P", "1a", 0.9064, 0.2403, 0.7321], ["P", "1a", 0.9143, 0.7606, 0.8016], ["O", "1a", 0.1097, 0.1705, 0.6892], ["O", "1a", 0.1415, 0.8015, 0.7292], ["O", "1a", 0.1627, 0.2184, 0.0247], ["O", "1a", 0.1716, 0.0143, 0.2432], ["O", "1a", 0.1804, 0.6988, 0.5255], ["O", "1a", 0.1852, 0.5531, 0.0083], ["O", "1a", 0.192, 0.0781, 0.4834], ["O", "1a", 0.2112, 0.8415, 0.0372], ["O", "1a", 0.2598, 0.594, 0.2236], ["O", "1a", 0.2673, 0.523, 0.7397], ["O", "1a", 0.2843, 0.3754, 0.4744], ["O", "1a", 0.3505, 0.3081, 0.1799], ["O", "1a", 0.4532, 0.145, 0.6049], ["O", "1a", 0.469, 0.8053, 0.6042], ["O", "1a", 0.6044, 0.6191, 0.306], ["O", "1a", 0.6346, 0.2915, 0.3063], ["O", "1a", 0.7408, 0.1183, 0.7278], ["O", "1a", 0.797, 0.0643, 0.441], ["O", "1a", 0.8045, 0.8169, 0.6854], ["O", "1a", 0.8079, 0.8975, 0.1804], ["O", "1a", 0.8777, 0.5712, 0.8644], ["O", "1a", 0.8816, 0.8574, 0.8991], ["O", "1a", 0.9008, 0.3641, 0.4214], ["O", "1a", 0.9113, 0.4178, 0.6516], ["O", "1a", 0.9111, 0.707, 0.3793], ["O", "1a", 0.9154, 0.2325, 0.8776], ["O", "1a", 0.9281, 0.6216, 0.1697], ["O", "1a", 0.9773, 0.2628, 0.2227]], "relaxed_in": "r²SCAN+U (U = 1.7 eV on Mn)", "starting_structure": "a calculated one from the Materials Project"}, "values": {"refractive_index_at_long_wavelengths": 1.85, "electronic_permittivity": 3.41, "refractive_index_at_589_nm": 1.78, "refractive_index_at_589_nm_by_polarisation": {"at 8° from b": 1.43, "at 49° from a": 1.7, "at 39° from c": 2.14}, "birefringence_at_long_wavelengths": 0.448, "birefringence_at_589_nm": 0.711, "abbe_number": null, "onset_of_direct_absorption_at_1_per_μm_eV": 1.47, "onset_above_band_gap_eV": 0.01, "onset_of_direct_absorption_at_10_per_μm_eV": 1.48, "direct_absorption_at_589_nm_per_μm": 3.3, "efficiency_of_an_ideal_solar_cell_0.5_μm_thick_by_direct_absorption_percent": 31.3}, "ground_state": {"method": "r²SCAN+U", "program": "dft", "energy_above_hull_meV_per_atom": 51, "magnetic_order": "ferromagnetic"}, "notes_on_the_results": {"notes": ["Every transition is moved up by 0.95 eV, which makes the least direct gap 1.47 eV, as in HSE06. That is also its band gap, to within 0.02 eV.", "The transition across r²SCAN+U's least direct gap, at a point near k = (0.42, 0.42, 0.4), is weak: its Kane energy 2|p|²/m is 0.06 eV, as a mean over polarisations. No transition at that point up to 3.0 eV higher has a mean Kane energy of 1 eV. But absorption is strong just above that gap, so the transition across the least direct gap doesn't describe the edge.", "Some polarisation reaches 1 per μm at 1.47 eV, and at 2.09 eV all of them do, a spread of 0.62 eV. The first polarisation lies at 6° from b and the last at 32° from a, 85° apart.", "Up to 8 eV, the mean ε₂, smoothed by 0.1 eV, has peaks of 2.5 at 1.6 eV, 0.79 at 2.2 eV, 0.77 at 2.9 eV and 1.1 at 7.6 eV.", "Light of 589 nm lies above the direct gap, so the index there is the real part of a complex one, which we haven't tested and which can change fast with the wavelength. The mean index rises by 0.2754 from 656 to 486 nm, for an Abbe number of 2.9, which doesn't count, since the crystal absorbs at or near those wavelengths.", "Sunlight (AM1.5G) offers 30.4 mA/cm² above the band gap of 1.46 eV, of which a film 500 nm thick on a mirror, with no reflection at its front, absorbs 29.2. With only the radiative loss of a perfect absorber with that gap, a film's efficiency would be 31.3%. That is as uncertain as the absorption near the edge.", "The shift exceeds the gap that it corrects, so the strength of the absorption near the edge is uncertain. Where that absorption is strong, the index is uncertain too, even at long wavelengths. In a magnet one shift for all transitions is crude, and those within an ion's own shell, which colour many such crystals, are missing.", "The remaining notes are on the crystal's structure and ground state.", "The crystal's relaxation began in space group P1 with 21 atoms in the primitive cell, and didn't keep that symmetry.", "Another structure of this formula, one from the Materials Project in space group P2_1/c, lies 27 meV per atom below the crystal."]}, "run_times": {"this_property": ["HSE06 single point with band energies (42 atoms, 18 k-points, bands at 10 k-points, spin-polarised): 2.5 min on 32 vCPUs (AMD EPYC).", "r²SCAN+U single point with independent-particle optics (42 atoms, 72 k-points, 318 bands, k·p interpolation between the k-points, spin-polarised): 6.2 min on 16 vCPUs (AMD EPYC).", "r²SCAN+U single point with independent-particle optics (42 atoms, 72 k-points, 1 k-point for the optics, 84 empty bands, spin-polarised): 5.5 min on 16 vCPUs (AMD EPYC).", "Together these used 4.5 vCPU-hours."]}}